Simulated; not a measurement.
{"formula": "Ba3W2O9", "space_group": "R-3c", "property": "point defect", "of": {"defect": "Pm on Ba's site"}, "method": {"name": "HSE06 supercell at one k-point, with the atoms held where r²SCAN left them after a search in PBEsol, and corrected for its size, with the 4f electrons of Pm held in the core, as many as Pm³⁺ has", "program": "VASP 6.6.1, with our DFT code for the band gap and the permittivities, and pydefect 0.10.1 for the correction", "known_error": "This sort of defect wasn't checked systematically, but donors' levels deeper than 0.1 eV were 0.3 eV from measured ones on average, and anion vacancies' 0.5 eV; any level at which the 4f shell of Pm gains or loses an electron is missing, and so is any charge that needs one."}, "notes": ["Charges from +1 to −1 were calculated, in a supercell of 56 atoms whose images lie 10.2 Å apart. There, at one mean-value k-point, away from Γ, VASP relaxed ten defect structures with PBEsol, and then, with r²SCAN, the best at each charge that the defect held. A relaxation stops, often at its first step in the second functional, once it is predicted to gain under 4 meV more in the first or 8 meV in the second, and that gain is counted. One that runs out of steps may have up to 50 meV left. The size correction (after Kumagai and Oba) uses a static permittivity of 17.2 to 18.2 by axis.", "The 4f electrons of Pm are held in the core, so any band edge, level or trapping that they would bring is left out.", "In such a compound of W, HSE06's gap may be too wide as well as too narrow, and the levels' depths err with it.", "The remaining notes are on the crystal's structure and ground state.", "In a wide-gap oxide of Ti, V, Nb, Ta, Mo or W, the gap in r²SCAN is typically 0 to 15% below the measured edge of absorption, by our tests."], "values": {"host_band_gap_eV": 5.01, "stable_charges": [1, -1], "transition_levels": [{"charges": "+1/-1", "above_valence_band_eV": 3.93, "below_conduction_band_eV": 1.08}]}, "structure": {"cell": {"a": 10.158, "c": 13.996}, "sites": [["Ba", "18e", 0.3291, 0, 0.25], ["W", "12c", 0, 0, 0.145], ["O", "18e", 0.8549, 0, 0.25], ["O", "36f", -0.0014, 0.1604, 0.0897]], "relaxed_in": "r²SCAN", "starting_structure": "a measured one from the Crystallography Open Database"}, "ground_state": {"method": "r²SCAN", "program": "our DFT code", "energy_above_hull_meV_per_atom": 0, "magnetic_order": "none"}, "notes_on_the_results": {"notes": ["VASP then ran HSE06 on four of the defect's structures and on the perfect cell, with the atoms held. Those are the states that were stable in r²SCAN or might become so, and the hybrid hasn't tested any other charge. The valence-band top is the perfect cell's highest level, moved by r²SCAN's step from its k-point to the true top, and the gap of 5.0 eV is HSE06's by our DFT code. These values leave out spin–orbit coupling, which narrows the ground state's gap by 0.05 eV.", "As the Fermi level rises through the gap, the defect's charge goes from +1 to −1. (+1/−1) lies 3.93 eV above the valence-band top and 1.08 eV below the conduction-band bottom. It takes more than one electron at once (negative U), and there the charge 0 lies 0.16 eV higher.", "Counting from the valence-band top, the study from r²SCAN's energies, in the same gap, has (+1/0) at 3.81 eV; (0/−1) unsettled at 4.17 eV. That study's energy at a charge of 0 isn't plain r²SCAN's, whose self-interaction tends to spread a carrier. The trapped electron's energy is taken from its orbital, as calculated in the same structure without that carrier.", "At a charge of +1, it has 10 O at 2.42 to 3.22 Å, where Ba had 12 O at 2.82 to 3.03 Å (of which 2 O are now 3.43 to 3.47 Å away), and lies 0.4 Å off the site. At a charge of −1, it has 8 O at 2.33 to 2.99 Å, where Ba had 12 O at 2.82 to 3.03 Å (of which 4 O are now 3.34 to 3.61 Å away), and lies 0.6 Å off the site.", "With self-interaction taken out, the study in r²SCAN traps an electron 1.20 eV from the conduction-band bottom, at a charge of 0. Methods can differ by half an eV or more on such a carrier, even on one structure.", "This Pm has its usual valence at a charge of +1, so at −1 the last electrons may be trapped on the host's atoms beside it. Places off the site weren't searched at a charge of +1, and so small an ion may lie lower at one. Only the nearest neighbours are listed, so longer bonds may be left out."]}, "run_times": {"this_property": ["Our DFT code, HSE06 single point with band energies (28 atoms, 3×3×3 k-mesh, bands at 2 k-points): 1.7 min on 16 vCPUs (AMD EPYC).", "Our DFT code, r²SCAN single point with band energies (28 atoms, 54 k-points, bands at 4 k-points): 16 s on 4 vCPUs (AMD EPYC).", "Our DFT code, r²SCAN DFPT Γ-point phonons, permittivity and Born charges with their ground state (28 atoms, 3×3×3 k-mesh, further k-points of its own for the field's response): 56 s on 16 vCPUs (AMD EPYC).", "pydefect, finite-size charge corrections, 19 runs: 2 to 3 s each on 4 vCPUs (AMD EPYC), summing to 43 s.", "Its runs, timed or not, include those on the perfect crystal, and the semilocal search for the defect's structures."]}}